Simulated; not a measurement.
{"formula": "CaAl4O7", "space_group": "C2/c", "property": "surface energy and band edges", "of": {"face": "(1 0 0)", "termination": "half a plane of CaO, with AlO2 at 1.42 Å beneath it as cut"}, "method": {"name": "r²SCAN on a slab, with HSE06 for the band edges that are marked so", "program": "dft", "known_error": "In our tests on ten faces, ionisation energies were on average 0.4 eV off in HSE06 and 0.8 in r²SCAN, and up to 1.1 and 1.7 too low (MgO), and seven faces' affinities 0.3 and 0.4 eV off on average, and up to 0.9 and 1.2; the surface energy is untested."}, "notes": ["The band edges are the crystal's own, and leave out the face's states in the gap.", "The cut leaves half of one plane on each side, and a face that ends in a whole plane can have very different values.", "The cut breaks 12.7 Ca–O (2.31 to 2.46 Å) and 8.4 Al–O (1.85 to 2.09 Å) bonds per nm², for the two new faces together.", "The slab is bare and stoichiometric. A learned potential (PET-OMat) chose its cut and starting positions, from which r²SCAN relaxed it, with its middle held. A reconstruction may have been missed.", "The remaining notes are on the crystal's structure and ground state.", "A crystal with this formula and space group has been made, but this one began from another, predicted structure, and needn't have the same arrangement of atoms.", "The gap in r²SCAN is typically 20 to 30% too narrow, by our tests."], "caution": "Some of these results are doubtful; see the notes after them.", "values": {"surface_energy_J_per_m2": 1.29, "ionisation_energy_eV": 6.56, "electron_affinity_eV": 1.45, "ionisation_energy_hse06_eV": 7.33, "electron_affinity_hse06_eV": 1.15, "gap_at_face_eV": 4.1, "filled_surface_states_above_valence_top_eV": 0.72, "empty_surface_states_below_conduction_bottom_eV": 0.29, "tensile_surface_stress_averaged_over_directions_N_per_m": -0.7, "outer_atoms_move_out_from_slab_middle_A": {"Ca": -0.64, "O": -0.3}}, "structure": {"cell": {"a": 12.647, "b": 9.104, "c": 5.207, "beta": 98.29}, "sites": [["Ca", "4e", 0, 0.1456, 0.25], ["Al", "8f", 0.1099, 0.4414, 0.5077], ["Al", "8f", 0.1704, 0.0938, 0.7213], ["O", "4e", 0, 0.4954, 0.25], ["O", "8f", 0.1147, 0.041, -0.0057], ["O", "8f", 0.1167, 0.2557, 0.5839], ["O", "8f", 0.1908, 0.4416, 0.2343]], "relaxed_in": "r²SCAN", "starting_structure": "a calculated one from the Open Quantum Materials Database", "slab": {"atoms": 72, "thickness_A": 18.8, "surface_cell": {"a": 5.21, "b": 9.1, "gamma": 90.0}}}, "ground_state": {"method": "r²SCAN", "program": "dft", "energy_above_hull_meV_per_atom": 52, "magnetic_order": "none"}, "notes_on_the_results": {"notes": ["Relaxing moves Ca atoms by up to 1.3 Å, so the values are of a face that has rearranged, and may no longer end as it was cut.", "The surface energy isn't converged with thickness: a thinner slab gives 1.41 J/m².", "The surface stress isn't converged with thickness: a thinner slab gives -0.3 N/m.", "The remaining notes are on the crystal's structure and ground state.", "Another structure of this formula, a measured one (COD 3500014) in space group C2/c too but with its atoms arranged differently, lies 49 meV per atom below the crystal."]}, "run_times": {"this_property": ["The learned potential PET-OMat, first guess at the structure, which DFT may not use (24 atoms): 13 s on 4 vCPUs (AMD EPYC).", "The learned potential PET-OMat, screening and relaxations of candidate slabs, 4 runs: from 3.4 min (at most 128 atoms, 1 face) to 7.7 min (at most 128 atoms, 13 faces) on 16 vCPUs, summing to 19 min.", "r²SCAN relaxation in a fixed cell, 6 runs (cell with vacuum): from 20 s (72 atoms, 4 k-points, 5 steps) to 49 s (72 atoms, 12 k-points, 7 steps) on 16 vCPUs (AMD EPYC), summing to 3.4 min.", "r²SCAN single point, 10 runs (cell with vacuum): from 12 s (48 atoms, 6 k-points) to 35 s (120 atoms, 9 k-points) on 16 vCPUs (AMD EPYC), summing to 3.6 min.", "r²SCAN single point, 3 runs (24 atoms): from 11 s (54 k-points) to 21 s (48 k-points) on 4 vCPUs (AMD EPYC), summing to 46 s.", "r²SCAN single point with band energies, 3 runs (cell with vacuum): from 45 s (72 atoms, 12 k-points, bands at 22 k-points) to 2.0 min (120 atoms, 9 k-points, bands at 20 k-points) on 16 vCPUs (AMD EPYC), summing to 4.1 min.", "r²SCAN single point with band energies, 2 runs (24 atoms, bands at 1 k-point): 9 s (24 k-points) and 10 s (36 k-points) on 4 vCPUs (AMD EPYC).", "HSE06 single point with band energies (24 atoms, 24 k-points, bands at 1 k-point): 16 s on 16 vCPUs (AMD EPYC).", "HSE06 single point, 3 runs (cell with vacuum): from 48 s (48 atoms, 6 k-points) to 63 s (72 atoms, 4 k-points) on 16 vCPUs (AMD EPYC), summing to 2.7 min.", "Together these used 8.9 vCPU-hours.", "These runs were for 3 cuts of its faces together."]}}